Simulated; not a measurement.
{"formula": "Mg2B2O5", "space_group": "P-1", "property": "point defect", "of": {"defect": "Ge on B's site", "site": ["B", "2i", 0.1644, 0.1205, 0.8308]}, "method": {"name": "HSE06 supercell at one k-point, with the atoms held where r²SCAN left them after a search in PBEsol, and corrected for its size", "program": "VASP 6.6.1, with our DFT code for the band gap and the permittivities, and pydefect 0.10.1 for the correction", "known_error": "Twenty donors' levels were 0.13 eV from measured ones on average, but the eight deeper than 0.1 eV were 0.3 off and the worst 1.2."}, "notes": ["Only the nearest neighbours are listed, so longer bonds may be left out.", "The remaining notes are on the crystal's structure and ground state.", "The gap in r²SCAN is typically 20 to 30% too narrow, by our tests."], "caution": "Some of these results are doubtful; see the notes after them.", "structure": {"cell": {"a": 3.111, "b": 6.162, "c": 9.202, "alpha": 104.43, "beta": 90.26, "gamma": 92.08}, "sites": [["Mg", "2i", 0.2313, 0.2098, 0.3543], ["Mg", "2i", 0.2657, 0.6271, 0.8973], ["B", "2i", 0.1644, 0.1205, 0.8308], ["B", "2i", 0.1995, 0.6817, 0.3569], ["O", "2i", 0.0632, 0.8618, 0.3001], ["O", "2i", 0.2357, 0.3042, 0.9466], ["O", "2i", 0.2416, 0.4775, 0.2583], ["O", "2i", 0.2708, 0.7249, 0.5053], ["O", "2i", 0.2771, 0.9069, 0.8197]], "relaxed_in": "r²SCAN", "starting_structure": "a measured one from the Crystallography Open Database"}, "values": {"host_band_gap_eV": 7.17, "stable_charges": null, "transition_levels": [{"charges": "+1/-1", "above_valence_band_eV": 3.76, "below_conduction_band_eV": 3.42}, {"charges": "-1/-3", "above_valence_band_eV": null, "below_conduction_band_eV": null}]}, "ground_state": {"method": "r²SCAN", "program": "our DFT code", "energy_above_hull_meV_per_atom": 0, "magnetic_order": "none"}, "notes_on_the_results": {"notes": ["Charges from +1 to −3 were calculated, in a supercell of 108 atoms whose images lie 10.3 Å apart. There, at one mean-value k-point, away from Γ, VASP relaxed 21 defect structures with PBEsol, and then, with r²SCAN, the best at each charge that the defect held. A relaxation stops, often at its first step in the second functional, once it is predicted to gain under 4 meV more in the first or 8 meV in the second, and that gain is counted. One that runs out of steps may have up to 50 meV left. The size correction (after Kumagai and Oba) uses a static permittivity of 6.2 to 7.3 by axis. Of two sites it is on the one that is lowest at a charge of +1, by 0.02 eV in PBEsol. Its other charges were started only there, and on another site its levels may differ.", "VASP then ran HSE06 on five of the defect's structures and on the perfect cell, with the atoms held. Those are the states that were stable in r²SCAN or might become so, and the hybrid hasn't tested any other charge. The valence-band top is the perfect cell's highest level, moved by r²SCAN's step from its k-point to the true top, and the gap of 7.2 eV is HSE06's by our DFT code.", "The study in r²SCAN has these doubts. At a charge of −3, but for the move of the conduction-band bottom to HSE06's, electrons are bound hardly more deeply than in the perfect crystal, if at all, and may lie on the host. So that charge isn't counted. Whether a charge more negative than −1 is stable isn't known, since that turns on an energy that this method can't give. The hybrid ran only on its structures, so a level beside a charge of −3 isn't settled here either.", "As the Fermi level rises through the gap, the defect's charge seems to go from +1 to −1, then −3. (+1/−1) lies 3.76 eV above the valence-band top and 3.42 eV below the conduction-band bottom. It takes more than one electron at once, but there the charge 0 lies 0.09 eV higher, so near that a negative U isn't shown. (−1/−3) isn't settled, and came out 6.06 eV above the valence-band top and 1.12 eV below the conduction-band bottom. It takes more than one electron at once (negative U), and there the charge −2 lies 0.10 eV higher.", "Counting from the valence-band top, the study from r²SCAN's energies, in the same gap, has (+1/0) at 3.72 eV; (0/−1) at 3.80 eV; (−1/−3) at 6.11 eV. Not all of that study's levels are settled.", "At a charge of +1, it has 4 O at 1.71 to 1.91 Å, where B had 3 O at 1.35 to 1.42 Å, and lies 0.6 Å off the site. At a charge of −1, it has 3 O at 1.79 to 1.95 Å, where B had 3 O at 1.35 to 1.42 Å, and lies 0.7 Å off the site, and one O atom has moved 0.9 Å away from the defect's site. At a charge of −3, it has 2 O at 1.81 Å and 1 B at 2.07 Å, where B had 3 O at 1.35 to 1.42 Å (of which 1 O is now 2.77 Å away), and lies 1.0 Å off the site, and 2 O atoms have moved 1.0 Å away from the defect's site.", "HSE06 often makes so wide a gap too narrow, by a few tenths of an eV or, in the widest, by over 2 eV, so levels may lie further from one edge or both than is given, and one just inside the true gap may be missed."]}, "run_times": {"this_property": ["Our DFT code, r²SCAN single point (18 atoms, 60 k-points): 12 s on 4 vCPUs (AMD EPYC).", "Our DFT code, HSE06 single point with band energies (18 atoms, 30 k-points, bands at 1 k-point): 47 s on 16 vCPUs (AMD EPYC).", "Our DFT code, r²SCAN single point with band energies (18 atoms, 120 k-points, bands at 4 k-points): 9 s on 16 vCPUs (AMD EPYC).", "Our DFT code, r²SCAN DFPT Γ-point phonons, permittivity and Born charges with their ground state (18 atoms, 60 k-points, further k-points of its own for the field's response): 32 s on 16 vCPUs (AMD EPYC).", "pydefect, finite-size charge corrections, 25 runs: 2 to 5 s each on 4 vCPUs (AMD EPYC), summing to 74 s.", "Its runs, timed or not, include those on the perfect crystal, and the semilocal search for the defect's structures."]}}